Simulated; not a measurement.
{"formula": "BaZrO3", "space_group": "R-3c", "property": "point defect", "of": {"defect": "Dy on Ba's site"}, "method": {"name": "HSE06 supercell at one k-point, with the atoms held where r²SCAN left them after a search in PBEsol, and corrected for its size, with the 4f electrons of Dy held in the core, as many as Dy³⁺ has", "program": "VASP 6.6.1, with our DFT code for the band gap and the permittivities, and pydefect 0.10.1 for the correction", "known_error": "This sort of defect wasn't checked systematically, but donors' levels deeper than 0.1 eV were 0.3 eV from measured ones on average, and anion vacancies' 0.5 eV; any level at which the 4f shell of Dy gains or loses an electron is missing, and so is any charge that needs one."}, "notes": ["Charges from +1 to −1 were calculated, in a supercell of 60 atoms whose images lie 10.3 Å apart. There, at one mean-value k-point, away from Γ, VASP relaxed nine defect structures with PBEsol, and then, with r²SCAN, the best at each charge that the defect held. A relaxation stops, often at its first step in the second functional, once it is predicted to gain under 4 meV more in the first or 8 meV in the second, and that gain is counted. One that runs out of steps may have up to 50 meV left. The size correction (after Kumagai and Oba) uses a static permittivity of 53 to 54 by axis.", "Only the nearest neighbours are listed, so longer bonds may be left out.", "The remaining notes are on the crystal's structure and ground state.", "The gap in r²SCAN is typically 20 to 30% too narrow, by our tests."], "caution": "Some of these results are doubtful; see the notes after them.", "structure": {"cell": {"a": 5.947, "c": 14.564}, "sites": [["Ba", "6a", 0, 0, 0.25], ["Zr", "6b", 0, 0, 0], ["O", "18e", 0.4921, 0, 0.25]], "relaxed_in": "r²SCAN", "starting_structure": "a calculated one from the Open Quantum Materials Database"}, "values": {"host_band_gap_eV": 4.7, "stable_charges": [1, 0], "further_charges_may_be_stable": true, "transition_levels": [{"charges": "+1/0", "above_valence_band_eV": 4.7, "below_conduction_band_eV": 0.0, "kind": "shallow donor"}]}, "ground_state": {"method": "r²SCAN", "program": "our DFT code", "energy_above_hull_meV_per_atom": 0, "magnetic_order": "none"}, "notes_on_the_results": {"notes": ["VASP then ran HSE06 on two of the defect's structures and on the perfect cell, with the atoms held. Those are the states that were stable in r²SCAN or might become so, and the hybrid hasn't tested any other charge. The valence-band top is the perfect cell's highest level, moved by r²SCAN's step from its k-point to the true top, and the gap of 4.7 eV is HSE06's by our DFT code.", "As the Fermi level rises through the gap, the defect's charge goes from +1 to 0. (+1/0) is shallow: no deeper state of its electron was found, and a hydrogen-like model with a calculated band mass of 0.67 free-electron masses binds it by under 0.01 eV. No negative state was found to be stable in the gap.", "Counting from the valence-band top, the study from r²SCAN's energies, in the same gap, has (+1/0) shallow, under 0.01 eV from the conduction-band bottom by a hydrogen-like model.", "At a charge of +1, it has 6 O at 2.27 to 2.50 Å, where Ba had 12 O at 2.93 to 3.02 Å (of which 6 O are now 3.35 to 3.58 Å away), and lies 0.7 Å off the site.", "In HSE06 some of the charge is in a band at a charge of 0, so that state is left out.", "The 4f electrons of Dy are held in the core, so any band edge, level or trapping that they would bring is left out. At a charge of −1 the extra electrons spread widely from each of the search's usual starting structures that settled in PBEsol, whose conduction band lies too low. So three distorted starting structures were relaxed again at a k-point where that band lies 0.17 eV higher. None gave a settled structure with those electrons localised in the gap. A DX centre isn't ruled out.", "These further numbers aren't settled. A state at a charge of 0 isn't counted, since some of the charge is in a band. If it is counted, then by HSE06's own states, at +1 and 0, (+1/0) lies 0.30 eV inside the conduction band. The energy of so spread an electron depends on the cell. At its one k-point, the perfect crystal's lowest empty level lies 0.45 eV above the conduction-band bottom, and the electron gains up to 0.15 eV by exchange with itself.", "A shallow level's depth isn't the hybrid's own, since the model takes its mass and permittivity from the study in r²SCAN. HSE06 often makes so wide a gap too narrow, by a few tenths of an eV or, in the widest, by over 2 eV, so levels may lie further from one edge or both than is given, and one just inside the true gap may be missed.", "The remaining notes are on the crystal's structure and ground state.", "The crystal's structure is within 0.1 Å of space group Pm-3m."]}, "run_times": {"this_property": ["Our DFT code, r²SCAN single point, 2 runs (10 atoms): 6 s (4×4×4 k-mesh) and 10 s (7×7×7 k-mesh) on 4 vCPUs (AMD EPYC).", "Our DFT code, HSE06 single point (10 atoms, 50 k-points): 11 s on 16 vCPUs (AMD EPYC).", "Our DFT code, r²SCAN single point with band energies (10 atoms, 5×5×5 k-mesh, bands at 4 k-points): 7 s on 4 vCPUs (AMD EPYC).", "Our DFT code, r²SCAN DFPT Γ-point phonons, permittivity and Born charges with their ground state (10 atoms, 4×4×4 k-mesh, further k-points of its own for the field's response): 14 s on 16 vCPUs (AMD EPYC).", "pydefect, finite-size charge corrections, 18 runs: 2 to 3 s each on 4 vCPUs (AMD EPYC), summing to 43 s.", "Its runs, timed or not, include those on the perfect crystal, and the semilocal search for the defect's structures."]}}